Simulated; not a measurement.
{"formula": "BaTeO3", "space_group": "P2_1/c", "property": "orbital make-up of the electronic states", "method": {"name": "r²SCAN+rVV10, with Löwdin's projections of the states", "program": "our DFT code", "known_error": "In our tests on 61 crystals, our DFT code and VASP agreed within 0.05 eV on a centre and 1 point on a share nine times in ten, but another choice of orbitals often changes a share by 10 to 60% of itself, and typically moves a centre by 0.1 eV, or by 0.3 for an early metal's d and 0.7 for a metal's p."}, "notes": ["Our DFT code projects the states on free atoms' orbitals, made orthogonal by Löwdin's method, and our own script averages over energy, so counts and shares are approximate.", "A shell's centre is the mean energy of the middle 80% of its filled states, over all its element's atoms, and its marks are the means around their 10% and 90% points. Its count includes its share of the bonds, so a formally empty shell has one too.", "What a shell has below the lowest energy that is counted, as in the 2s bands of N, O and F, is left out, so its count can be short.", "Energies are from the valence-band top, and states are counted down to −12 eV, or −17 for Ba 5p and Te 5s. A shell may have gaps between its marks, so its centre is a mean and needn't be a level. Weight in a distant band can pull a mark far out, and the centre too.", "The shares of the highest filled and the lowest empty state are means over any states that are degenerate with them. Those within 0.3 eV can differ, since a flatter band nearby can outweigh that state.", "The rest of the states lies in shells that aren't named, such as most elements' outer s, or in no orbital, as between the atoms. Most metals' empty p shells aren't projected on, so their neighbours' counts and shares take in part of that weight.", "The empty d shell of Ba is projected on for the shares, and not for the counts.", "The d shell of Ba is wide enough to take in part of the neighbours' states, so its weight in the filled states can be too high.", "These states are calculated without spin–orbit coupling, which would split Ba 5p and Te 5p.", "The remaining notes are on the crystal's structure and ground state.", "The gap in r²SCAN+rVV10 is typically 20 to 30% too narrow, by our tests."], "caution": "The crystal's structure or ground state is in some doubt; see the notes after the results.", "values": {"filled_shells": {"Ba 5p": {"electrons_per_atom": 5.9, "centre_eV": -10.62, "lower_mark_eV": -10.9, "upper_mark_eV": -9.4}, "Te 5s": {"electrons_per_atom": 1.3, "centre_eV": -7.75, "lower_mark_eV": -9.6, "upper_mark_eV": -0.5}, "Te 5p": {"electrons_per_atom": 2.0, "centre_eV": -3.75, "lower_mark_eV": -5.4, "upper_mark_eV": -1.0}, "O 2p": {"electrons_per_atom": 5.1, "centre_eV": -1.96, "lower_mark_eV": -5.0, "upper_mark_eV": -0.5}}, "shares_within_0.3_eV_of_the_valence_band_top_percent": {"O 2p": 75, "Te 5p": 10, "Te 5s": 8, "Ba 5d": 3, "the rest": 4}, "shares_within_0.3_eV_of_the_conduction_band_bottom_percent": {"Te 5p": 40, "Ba 5d": 23, "O 2p": 20, "Te 5s": 1, "the rest": 16}, "shares_of_the_highest_filled_state_percent": {"O 2p": 74, "Te 5p": 11, "Te 5s": 10, "Ba 5d": 2, "the rest": 3}, "shares_of_the_lowest_empty_state_percent": {"Te 5p": 35, "Ba 5d": 25, "O 2p": 23, "Te 5s": 1, "the rest": 16}}, "structure": {"cell": {"a": 6.072, "b": 6.828, "c": 8.601, "beta": 93.73}, "sites": [["Ba", "4e", 0.1256, 0.2259, 0.1709], ["Te", "4e", 0.3698, 0.7081, 0.0793], ["O", "4e", 0.1054, 0.6513, 0.595], ["O", "4e", 0.3577, -0.074, 0.7693], ["O", "4e", 0.2469, 0.5096, 0.9485]], "relaxed_in": "r²SCAN+rVV10", "starting_structure": "a calculated one from the Alexandria database"}, "ground_state": {"method": "r²SCAN+rVV10", "program": "our DFT code", "energy_above_hull_meV_per_atom": 34, "magnetic_order": "none"}, "notes_on_the_results": {"notes": ["The highest energy at which Ba 5p holds most of the states is −10.26 eV, and the next band begins 1.15 eV above that.", "The remaining notes are on the crystal's structure and ground state.", "The crystal's relaxation moved far from the starting structure.", "The crystal's strongest bonds, judged by their lengths, formed layers before its relaxation, and now form a three-dimensional network.", "The crystal lies 34 meV per atom above another structure of this formula, a measured one (COD 1524714) in space group P2_1/m."]}, "run_times": {"this_property": ["Our DFT code, r²SCAN+rVV10 single point with density of states, 2 runs (20 atoms, 48 k-points, 504-point k-mesh for the density of states): 46 to 52 s each on 16 vCPUs (AMD EPYC).", "Of these, the runs added for the analysis of the shells (methods run: r²SCAN+rVV10) used 14 vCPU-minutes.", "Of these, the runs added for the analysis of the band edges (methods run: r²SCAN+rVV10) used 12 vCPU-minutes.", "A calculation may also rest on runs that weren't added for it."]}}